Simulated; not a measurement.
{"formula": "NiHfSnS3", "space_group": "Cmcm", "property": "orbital make-up of the electronic states", "method": {"name": "r²SCAN+rVV10, with Löwdin's projections of the states", "program": "our DFT code", "known_error": "In our tests on 61 crystals, our DFT code and VASP agreed within 0.05 eV on a centre and 1 point on a share nine times in ten, but another choice of orbitals often changes a share by 10 to 60% of itself, and typically moves a centre by 0.1 eV, or by 0.3 for an early metal's d and 0.7 for a metal's p."}, "notes": ["Our DFT code projects the states on free atoms' orbitals, made orthogonal by Löwdin's method, and our own script averages over energy, so counts and shares are approximate.", "A shell's centre is the mean energy of the middle 80% of its filled states, over all its element's atoms, and its marks are the means around their 10% and 90% points. Its count includes its share of the bonds, so a formally empty shell has one too.", "Energies are from the valence-band top, and states are counted down to −12 eV, or −17 for Hf 5d, Sn 5s, Sn 5p and S 3p. A shell may have gaps between its marks, so its centre is a mean and needn't be a level. Weight in a distant band can pull a mark far out, and the centre too.", "The shares of the highest filled and the lowest empty state are means over any states that are degenerate with them. Those within 0.3 eV can differ, since a flatter band nearby can outweigh that state.", "The rest of the states lies in shells that aren't named, such as most elements' outer s, or in no orbital, as between the atoms. Most metals' empty p shells aren't projected on, so their neighbours' counts and shares take in part of that weight.", "These states are calculated without spin–orbit coupling, which would split Hf 5d and Sn 5p."], "caution": "The crystal's structure or ground state is in some doubt; see the notes after the results.", "structure": {"cell": {"a": 3.604, "b": 13.356, "c": 9.694}, "sites": [["Ni", "4c", 0, 0.4327, 0.25], ["Hf", "4a", 0, 0, 0], ["Sn", "4c", 0, 0.784, 0.25], ["S", "4c", 0, 0.0501, 0.25], ["S", "8f", 0, 0.3668, 0.0359]], "relaxed_in": "r²SCAN+rVV10", "starting_structure": "a calculated one from the Alexandria database"}, "values": {"filled_shells": {"Ni 3d": {"electrons_per_atom": 8.8, "centre_eV": -2.09, "lower_mark_eV": -4.3, "upper_mark_eV": -1.0}, "Hf 5d": {"electrons_per_atom": 2.8, "centre_eV": null, "lower_mark_eV": null, "upper_mark_eV": -1.6}, "Sn 5s": {"electrons_per_atom": 1.9, "centre_eV": -6.62, "lower_mark_eV": -9.0, "upper_mark_eV": -2.5}, "Sn 5p": {"electrons_per_atom": 1.8, "centre_eV": null, "lower_mark_eV": null, "upper_mark_eV": -1.1}, "S 3p": {"electrons_per_atom": 4.6, "centre_eV": -4.38, "lower_mark_eV": -6.6, "upper_mark_eV": -1.7}}, "shares_within_0.3_eV_of_the_valence_band_top_percent": {"S 3p": 45, "Ni 3d": 41, "Sn 5p": 5, "Hf 5d": 4, "Sn 5s": 3, "the rest": 2}, "shares_within_0.3_eV_of_the_conduction_band_bottom_percent": {"Hf 5d": 72, "S 3p": 13, "Ni 3d": 5, "Sn 5p": 2, "the rest": 8}, "shares_of_the_highest_filled_state_percent": {"S 3p": 42, "Ni 3d": 42, "Sn 5p": 7, "Sn 5s": 7, "the rest": 2}, "shares_of_the_lowest_empty_state_percent": {"Hf 5d": 82, "S 3p": 7, "Sn 5p": 4, "Ni 3d": 1, "the rest": 6}}, "ground_state": {"method": "r²SCAN+rVV10", "program": "our DFT code", "energy_above_hull_meV_per_atom": 101, "magnetic_order": "none"}, "notes_on_the_results": {"notes": ["Part of Hf 5d lies far down, among the s bands, which pull its lower mark down to −12.8 eV, and can pull its centre too, which comes out at −5.06 eV, so neither is given as a value.", "Part of Sn 5p lies far down, among the s bands, which pull its lower mark down to −11.8 eV, and can pull its centre too, which comes out at −4.36 eV, so neither is given as a value.", "The remaining notes are on the crystal's structure and ground state.", "In r²SCAN+rVV10, a gap as narrow as this crystal's is often half the real one, or less."]}, "run_times": {"this_property": ["Our DFT code, r²SCAN+rVV10 single point with density of states (12 atoms, 243 k-points, 1,536-point k-mesh for the density of states): 45 s on 16 vCPUs (AMD EPYC)."]}}